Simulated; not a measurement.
{"fragment": "SiH2CH3", "formula": "SiCH5", "covered_by": "Si*, 25 in the cell, or 15.8 a nm²", "face": "PtSi(011)", "about": "Part of a network of reactions for the thermal atomic layer deposition of PtSi on itself. The slab was cut from the crystal at rev-vdW-DF2's lattice (a = 5.657, b = 3.626, c = 5.967 Å), and is 8.2 Å thick, with its lowest 50% of atoms held and Si outermost. In rev-vdW-DF2 it had the lowest surface energy of 37 endings of 9 low-index faces that aren't polar, each in its smallest cell, at chemical potentials midway between those of the film's equilibria with its two neighbouring solids. In rev-vdW-DF2's tests of this slab with Cl, CO and an adatom, a finer k-mesh than the energies' moved an energy of adsorption by up to 0.02 eV (1.4%), and more held layers by 0.11 eV (9.7%), where the percentages are of those energies' mean size.", "method": "Plane-wave PAW DFT in our DFT code. rev-vdW-DF2 made the structures and vibrations, from starts that learned potentials proposed, and r²SCAN+rVV10, optB88-vdW and RPBE are single points on those structures. optB88-vdW is close kin to rev-vdW-DF2, so their agreement shows little. RPBE has no dispersion, so it binds large fragments too weakly, to the slab and to each other. A star marks what is adsorbed. Energies are electronic, with no zero-point energy unless they say so. PET-MAD ran with D3 dispersion. The slab is Pt48Si48, with its lowest 48 atoms held, in a cell of 1.58 nm² by 27.5 Å, with a dipole correction. Its k-mesh is 2×2 shifted for structures and 2×2 shifted for energies, which are extrapolated from a Gaussian smearing of 0.2 eV. Each energy had a search for lower electronic states. rev-vdW-DF2's also tested for a magnet, and the other methods have spin only where it found one. In a bond or a structure the slab's atoms are marked (s) and the layer's (l), and z is from the slab's highest atom under the layer alone. Atoms count as bonded within 1.22 times the sum of their covalent radii plus 0.1 Å, and hollows of different stacking aren't told apart. Wavenumbers are with the slab held still, so by the reduced mass the stretch of a bond to one of its atoms is too low, by up to about half where that atom is much the lighter. The layer is held still too, so the stretch of a heavy atom's bond to one of its light atoms can be several times too low. The layer serves as the surface. Its atoms stay near their places in the lowest arrangement found in which all touch the slab, and none of the slab's moves by over about 1.8 Å. Each energy is taken against that layer alone. Whatever the equation names is added to the whole layer. Whether such a layer would form, or last at a process's temperature, isn't tested here.", "the_layer_alone_in_rev-vdW-DF2": {"copies_by_their_bonds": {"Si to 1 Pt and 1 Si": 13, "Si to 1 Si": 7, "Si to 1 Pt and 2 Si": 2, "Si to 2 Pt and 1 Si": 2, "no bond to the slab": 1}, "contacts_of_bonding_length_between_copies": {"Si–Si": 39}, "it_rebuilds_the_face": "It moves atoms of the slab by up to about 0.8 Å."}, "known_errors": ["Against 9 binding energies of H, O and small molecules on Ru, Rh and Ir, derived from measurements, the mean absolute error was 0.33 eV (29% of the mean size) in rev-vdW-DF2, 0.49 (43%) in r²SCAN+rVV10, 0.33 (29%) in optB88-vdW and 0.29 (25%) in RPBE. In rev-vdW-DF2, all of them were too strong. RPBE's error is mostly that of NH₃ and two alkanes, which it binds too weakly or not at all. In rev-vdW-DF2, 7 differences between them of over 0.2 eV (0.61 on average) were 25% off, and 100% had the right sign. So rev-vdW-DF2 missed our pass mark (0.2 eV and 25%, with differences under 50% off and 85% right in sign). Trends between faces are barely tested. No measured case had a halogen, a precursor or a large ligand, or was on Mo or a compound.", "That check is of clean faces. Among spectators only two values were checked, water's binding among O on Ru and CO's barrier to burning among O on Rh (with 0.44 of a layer, against the measured 0.5), and the mean absolute error was 0.18 eV (20% of the mean size) in rev-vdW-DF2, 0.33 (37%) in r²SCAN+rVV10, 0.18 (21%) in optB88-vdW and 0.27 (30%) in RPBE. These are too few for a pass.", "A lower arrangement may exist. A fragment that is no step's reactant has seldom had such a start.", "Of 161 random states and tops on covered faces, a search twice as long from another seed found one lower by over 0.1 eV for 29 (18%), by 1.12 eV at most, and only a higher one for 25. It found one for 1 of the 2 that had none.", "In 14 random cases with no spin in the narrower cells, VASP's r²SCAN+rVV10 gave the saddles' heights over their two ends within 0.008 eV of this program's on average (1.0% of their mean size), and 0.04 eV at worst."], "search": "The learned potential PET-MAD relaxed 40 starts, and then 16 changes to the lowest. Another learned potential relaxed the lowest again, with more starts. DFT relaxed 5 of the proposed structures.", "reaction": "CH4(g) + SiH4(g) → SiH2CH3* + 1.5 H2(g)", "its_energy_eV": {"covered": {"rev-vdW-DF2": -0.72, "r²SCAN+rVV10": -0.67, "optB88-vdW": -0.88, "RPBE": -0.1, "range": "0.78 eV, 132% of their mean size (0.21 eV without RPBE)", "signs": "agree"}, "clean": {"rev-vdW-DF2": -0.77, "r²SCAN+rVV10": -0.92, "optB88-vdW": -0.8, "RPBE": -0.23}}, "rise_from_the_clean_face_eV": {"rev-vdW-DF2": 0.05, "r²SCAN+rVV10": 0.25, "optB88-vdW": -0.08, "RPBE": 0.13, "range": "0.33 eV, 259% of their mean size (0.33 eV without RPBE)", "signs": "differ"}, "in_rev-vdW-DF2": {"bonded": "Si to 1 Si", "bonded_on_the_clean_face": "Si to 1 Si", "bonds_to_the_slab_Å": {"Si5–Si(l)": [2.36]}, "own_bonds_Å": {"C1–H2": 1.1, "C1–H3": 1.1, "C1–H4": 1.1, "C1–Si5": 1.88, "Si5–H6": 1.5, "Si5–H7": 1.5}, "bader_charge_e": 0.19, "bader_charges_e": {"C1": -0.72, "H2": 0.01, "H3": 0.02, "H4": 0.02, "Si5": 2.15, "H6": -0.65, "H7": -0.65}, "work_function_eV": {"the_layer_alone": 4.58, "with_it": 4.52}, "wavenumbers_cm-1": "46 62 64 146 156 283 415 587 650 685 838 860 906 1232 1401 1403 2132 2139 2941 3018 3020", "structure_Å": "C1 0.00 0.00 5.10; H2 -1.03 0.17 4.74; H3 0.43 -0.84 4.54; H4 -0.05 -0.29 6.16; Si5 1.04 1.55 4.89; H6 2.44 1.34 5.39; H7 0.44 2.70 5.65; Si(l) 1.19 2.20 2.63"}, "doubts": ["Some of these results are doubtful; see the notes after them."], "notes_on_the_results": {"doubts": ["SiH2CH3* moves distant atoms of the slab or the layer by up to 0.87 Å, so its energy may include a change of the face itself."]}, "run_times": ["a search for a fragment's layers with the learned potential PET-MAD (124 atoms): 2,722 s on 16 vCPUs (AMD EPYC).", "anneals by molecular dynamics, and relaxations with a learned potential, and not DFT (121 atoms): 119 s on one shared H100.", "relaxations with a learned potential, and not DFT, 2 runs (121 to 128 atoms): 1 to 18 s each on one shared H100.", "rev-vdW-DF2 relaxation of a slab in our DFT code, 10 runs (121 to 128 atoms): 138 to 1,700 s each on 16 vCPUs (AMD EPYC, Intel Xeon).", "rev-vdW-DF2 single point on a slab in our DFT code, with a search for lower electronic states, 4 runs (121 to 128 atoms): 43 to 595 s each on 16 vCPUs (AMD EPYC, Intel Xeon).", "a search for a fragment's poses with the learned potential PET-MAD (128 atoms): 239 s on 16 vCPUs (Intel Xeon).", "r²SCAN+rVV10 single point on a slab in our DFT code, with a search for lower electronic states, 2 runs (121 to 128 atoms): 266 to 398 s each on 16 vCPUs (Intel Xeon).", "optB88-vdW single point on a slab in our DFT code, with a search for lower electronic states, 2 runs (121 to 128 atoms): 41 to 62 s each on 16 vCPUs (AMD EPYC).", "RPBE single point on a slab in our DFT code, with a search for lower electronic states, 2 runs (121 to 128 atoms): 53 to 62 s each on 16 vCPUs (AMD EPYC, Intel Xeon).", "rev-vdW-DF2 force constants of an adsorbate by finite differences in our DFT code, 2 runs (128 atoms): 563 to 578 s each on 16 vCPUs (AMD EPYC, Intel Xeon)."]}